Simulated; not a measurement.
{"formula": "Gd2Zn6Ge3", "space_group": "P-62m", "property": "magnetic ground state among collinear orders", "method": {"name": "r²SCAN", "program": "dft", "known_error": "On compounds whose moments are Gd's in our tests, it told rightly whether a magnet has a net moment or is an antiferromagnet in 74 of 88, and gave a net moment to 14 of the 68 antiferromagnets. Its competing phases and elements may have used one too. Put on one zero, their energies agreed within 0.13 meV per atom in nine of ten, but about one magnetic run in fifty ended in another state."}, "notes": ["The moments are spins alone, and a site's is that within a sphere whose radius is about 0.4 of its atom's shortest bond.", "r²SCAN can choose the wrong magnetic order in a metal."], "caution": "Some of these results are doubtful; see the notes after them.", "structure": {"cell": {"a": 7.545, "c": 4.013}, "sites": [["Gd", "2c", "1/3", "2/3", 0], ["Zn", "3f", 0.1898, 0, 0], ["Zn", "3g", 0.7134, 0, 0.5], ["Ge", "3g", 0.3853, 0, 0.5]], "relaxed_in": "r²SCAN", "starting_structure": "a measured one from the Crystallography Open Database"}, "values": {"magnetic_order": "antiferromagnetic", "kind_of_order_is_decided_in_this_method": true, "net_moment_μB_per_formula_unit": 0.0, "site_moments_μB": {"Gd": [7.11, -7.11]}, "list_of_orders": [{"order": "the ground state's order (spins opposed in all of the Gd–Gd pairs at 4.01 Å and none at 4.36 Å)", "energy_meV_per_magnetic_atom": -11.0}, {"order": "spins opposed in all of the Gd–Gd pairs at 4.01 Å and all at 4.36 Å", "energy_meV_per_magnetic_atom": -8.5}, {"order": "spins opposed in none of the Gd–Gd pairs at 4.01 Å and all at 4.36 Å", "energy_meV_per_magnetic_atom": -7.7}, {"order": "spins opposed in none of the Gd–Gd pairs at 4.01 Å and 2/3 at 4.36 Å", "energy_meV_per_magnetic_atom": -7.2}, {"order": "parallel spins", "energy_meV_per_magnetic_atom": 0}]}, "ground_state": {"method": "r²SCAN", "program": "dft", "energy_above_hull_meV_per_atom": 0}, "notes_on_the_results": {"notes": ["By their coarse meshes of k-points, the list's energies can be several meV off.", "Spins are opposed in all of the Gd–Gd pairs at 4.01 Å and in none at 4.36 Å. The spins form alternating (001) layers, 4.0 Å apart.", "This is the lowest state found from eight collinear starts. The list's distances and energies, per Gd, are from rougher runs with fewer k-points, on the structure relaxed from parallel spins. With the full k-points, and relaxed only where that promised a gain, this state lies 12.6 meV per Gd below parallel spins. Relaxing this order promised next to no gain, so its structure is the one to which the parallel start relaxed. The list leaves out further states, from −4.4 up."]}}